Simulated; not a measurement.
{"formula": "TmFe2Si2", "space_group": "I4/mmm", "property": "surface energy and work function", "of": {"face": "(0 0 1)", "termination": "half a plane of Tm, with Si at 1.18 Å beneath it as cut"}, "method": {"name": "r²SCAN on a slab", "program": "our DFT code", "known_error": "In our r²SCAN tests on four faces of Fe and Ni, work functions were 0.25 to 1.0 eV too low, and Fe's mean surface energy matched measurement; other magnets' are untested."}, "notes": ["The slab was started in the crystal's magnetic order, and no other was tried at the face.", "The surface stress is rough: in our test on one face of a metal, it went from 0.8 to 1.9 N/m with the mesh and the thickness.", "The moments are sizes, for each element's outermost atoms, however deep those lie. Each is within a sphere whose radius is about 0.4 of its atom's shortest bond, so a change in that bond at the face changes the value by that alone.", "The cut leaves half of one plane on each side, and a face that ends in a whole plane can have very different values.", "The cut breaks 27.5 Tm–Fe (3.23 Å), 27.5 Tm–Si (2.94 Å) and 6.9 Si–Si (2.35 Å) bonds per nm², for the two new faces together.", "The slab is bare and stoichiometric. A learned potential (PET-OMat) chose its cut and starting positions, from which r²SCAN relaxed it. A reconstruction may have been missed, and no other thickness was tried.", "The remaining notes are on the crystal's structure and ground state.", "Tm is calculated as trivalent, with its 4f electrons held in the core, so their moment and levels are left out. Its PAW file is pslibrary's, regenerated with an added f projector that was set by agreement with VASP.", "r²SCAN can give a metal moments that are too large, or that the real one lacks, and can choose the wrong order."], "values": {"surface_energy_J_per_m2": 2.2, "work_function_eV": 2.75, "tensile_surface_stress_averaged_over_directions_N_per_m": 1.8, "outer_atoms_move_out_from_slab_middle_A": {"Tm": -0.29}, "moment_within_spheres_of_topmost_atoms_μB": {"Fe": 2.5}, "their_moment_within_spheres_in_the_crystal_μB": {"Fe": 2.56}}, "structure": {"cell": {"a": 3.817, "c": 10.414}, "sites": [["Tm", "2a", 0, 0, 0], ["Fe", "4d", 0, 0.5, 0.25], ["Si", "4e", 0, 0, 0.3871]], "relaxed_in": "r²SCAN", "starting_structure": "a calculated one from the Materials Project", "slab": {"atoms": 30, "thickness_A": 15.6, "surface_cell": {"a": 5.4, "b": 5.4, "gamma": 90.0}}}, "ground_state": {"method": "r²SCAN", "program": "our DFT code", "energy_above_hull_meV_per_atom": 0, "magnetic_order_without_4f_moments": "ferromagnetic"}, "notes_on_the_results": {"notes": ["Another cut of this face gives 2.06 J/m², as the mean of its two sides."]}, "run_times": {"this_property": ["The learned potential PET-OMat, first guess at the structure, which DFT may not use (5 atoms): 7 s on 4 vCPUs (AMD EPYC).", "The learned potential PET-OMat, screening and relaxations of candidate slabs, 3 runs (at most 96 atoms): from 33 s (1 face) to 2.1 min (12 faces) on 16 vCPUs (AMD EPYC), summing to 4.0 min.", "Our DFT code, r²SCAN relaxation in a fixed cell, 5 runs (spin-polarised, cell with vacuum): from 46 s (30 atoms, 49 k-points, 5 steps) to 4.5 min (30 atoms, 40 k-points, 6 steps) on 16 vCPUs, summing to 12 min.", "Our DFT code, r²SCAN single point, 9 runs (spin-polarised): from 20 s (5 atoms, 2,925 k-points) to 4.4 min (30 atoms, 75 k-points, cell with vacuum) on 16 vCPUs, summing to 13 min.", "Our DFT code, r²SCAN single point (5 atoms, 2,730 k-points, spin-polarised): 4.4 min on 4 vCPUs (Intel Xeon).", "Together these used 8.1 vCPU-hours.", "These runs were for 5 cuts of its faces together."]}}